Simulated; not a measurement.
{"material": "amorphous Si₀.₆Zn₀.₄O₁.₆ on 4H-SiC", "family": "amorphous insulators on GaN and silicon carbide", "design": {"channel": "4H-SiC", "host": "Si", "guest": "Zn", "share": 0.4, "nitrogen": 0}, "what": "one periodic stack of amorphous Si₀.₆Zn₀.₄O₁.₆ and 4H-SiC(0001), with two interfaces", "formula": "Zn18C120H24O84Si147", "method": "Quenched from the melt with the learned potential PET-MAD, and partly relaxed in r²SCAN with the channel's inner planes held. The barriers use this stack's line-up, HSE06 edges for the channel, and dielectric-dependent PBE0 edges for the vibrating glass. The channel is two mirrored halves, whose backs are capped with hydrogen and face each other across a gap.", "check_against_measurements": {"summary": "Barriers for holes were compared with 18 photoemission values from three groups, mostly of simple oxides on GaN. A change of insulator within one group's values was 0.63 eV off, against 1.03 eV for predicting no change, but among the metal oxides alone it was hardly better than predicting no change. Barriers for electrons failed the same check (1.6 eV off, no better than no change), and oxynitrides, the interface's own dipole and the other properties are unchecked.", "properties": {"barrier for holes": {"bar": "missed, with an error in a change of 0.63 eV, where 0.5 was allowed and predicting no change gives 1.03", "least_change_taken_as_resolved": "0.65 eV"}}, "failed": {"barrier for electrons": "an error in a change of 1.63 eV, against a bar of 0.50 and 1.60 for predicting no change"}}, "known_limit": "Against 12 measured cases on GaN and SiC, ten of this method's conduction edges were within about 0.8 eV, as often high as low. MgO's was about 3 eV too low, and that of an oxide of Al and Ti 1.5 eV too high. So a change in the barrier for electrons between insulators was no better than predicting none.", "caveats": ["By our own rule, a cell is partly crystallised if its cations' strongest Bragg peak is over half a perfect crystal's. Glassy ones have 0.15 to 0.4 of it, and some lie between.", "The hybrid's gaps of these glasses can miss those of real films by about 2 eV either way. Silica's is 9.9 eV against a measured 8.9 (Afanas'ev and Stesmans, 2000), and MgO's barriers on GaN are 2.3 eV for holes and 0.1 for electrons, against a measured 1.2 and 2.8 (Supardan and colleagues, 2019)."], "against_photoemission": "This very pair wasn't compared. In the check's SiO₂ on 4H-SiC, the insulator's conduction edge over the channel's valence edge is 0.13 eV above one group's measured value, and the barrier for holes is 0.88 eV above one group's measured value. This design may miss by another amount.", "quench_ps": 14.1, "partly_crystallised": false, "strongest_bragg_peak_of_the_cations": 0.189, "barriers_ev": {"electrons": 1.098, "holes": 2.782}, "r2scan_gap_at_one_k_point_ev": 2.734, "largest_force_left_ev_angstrom": 0.066, "structure_from_learned_potential": {"lattice_angstrom": [[9.228, 5.328, 0.0], [-9.228, 5.328, 0.0], [0.0, 0.0, 46.835]], "sites_fractional": [["Si", 1.0, 0.5011, 0.5857], ["Si", 0.1666, 0.8328, 0.5862], ["Si", 0.0027, 0.0038, 0.5866], ["Si", 0.1701, 0.3398, 0.5834], ["Si", 0.3323, 0.6657, 0.585], ["Si", 0.335, 0.1759, 0.5862], ["Si", 0.4967, 0.4992, 0.5835], ["Si", 0.6651, 0.8302, 0.5858], ["Si", 0.5007, 0.0016, 0.5837], ["Si", 0.6662, 0.3329, 0.5828], ["Si", 0.8324, 0.663, 0.5858], ["Si", 0.8306, 0.1652, 0.5843], ["C", 0.1665, 0.6681, 0.5717], ["C", 0.333, 0.0041, 0.5733], ["C", 0.167, 0.1692, 0.5719], ["C", 0.3338, 0.5026, 0.5698], ["C", 0.5002, 0.8344, 0.5719], ["C", 0.5005, 0.3346, 0.5709], ["C", 0.6666, 0.6656, 0.5721], ["C", 0.8335, 0.9992, 0.5729], ["C", 0.6666, 0.166, 0.5701], ["C", 0.8334, 0.4997, 0.5713], ["C", 0.9994, 0.8343, 0.5733], ["C", 0.9988, 0.3323, 0.5721], ["Si", 0.1665, 0.667, 0.5316], ["Si", 0.333, 0.0008, 0.5319], ["Si", 0.1666, 0.1668, 0.5315], ["Si", 0.3333, 0.5006, 0.5305], ["Si", 0.5, 0.8334, 0.5314], ["Si", 0.4997, 0.3333, 0.5309], ["Si", 0.6667, 0.6664, 0.5315], ["Si", 0.8335, 0.9998, 0.5318], ["Si", 0.6668, 0.1663, 0.5305], ["Si", 0.8335, 0.5004, 0.5312], ["Si", 0.9998, 0.8334, 0.5321], ["Si", 0.9997, 0.3331, 0.5314], ["C", 0.1667, 0.5, 0.518], ["C", 0.3333, 0.8333, 0.518], ["C", 0.1667, 1.0, 0.518], ["C", 0.3333, 0.3333, 0.518], ["C", 0.5, 0.6667, 0.518], ["C", 0.5, 0.1667, 0.518], ["C", 0.6667, 0.5, 0.518], ["C", 0.8333, 0.8333, 0.518], ["C", 0.6667, 1.0, 0.518], ["C", 0.8333, 0.3333, 0.518], ["C", 0.0, 0.6667, 0.518], ["C", 0.0, 0.1667, 0.518], ["Si", 0.1667, 0.5, 0.4776], ["Si", 0.3333, 0.8333, 0.4776], ["Si", 0.1667, 1.0, 0.4776], ["Si", 0.3333, 0.3333, 0.4776], ["Si", 0.5, 0.6667, 0.4776], ["Si", 0.5, 0.1667, 0.4776], ["Si", 0.6667, 0.5, 0.4776], ["Si", 0.8333, 0.8333, 0.4776], ["Si", 0.6667, 1.0, 0.4776], ["Si", 0.8333, 0.3333, 0.4776], ["Si", 0.0, 0.6667, 0.4776], ["Si", 0.0, 0.1667, 0.4776], ["C", 0.1667, 0.6667, 0.4641], ["C", 0.3333, 0.0, 0.4641], ["C", 0.1667, 0.1667, 0.4641], ["C", 0.3333, 0.5, 0.4641], ["C", 0.5, 0.8333, 0.4641], ["C", 0.5, 0.3333, 0.4641], ["C", 0.6667, 0.6667, 0.4641], ["C", 0.8333, 0.0, 0.4641], ["C", 0.6667, 0.1667, 0.4641], ["C", 0.8333, 0.5, 0.4641], ["C", 0.0, 0.8333, 0.4641], ["C", 0.0, 0.3333, 0.4641], ["Si", 0.1667, 0.6667, 0.4238], ["Si", 0.3333, 0.0, 0.4238], ["Si", 0.1667, 0.1667, 0.4238], ["Si", 0.3333, 0.5, 0.4238], ["Si", 0.5, 0.8333, 0.4238], ["Si", 0.5, 0.3333, 0.4238], ["Si", 0.6667, 0.6667, 0.4238], ["Si", 0.8333, 0.0, 0.4238], ["Si", 0.6667, 0.1667, 0.4238], ["Si", 0.8333, 0.5, 0.4238], ["Si", 0.0, 0.8333, 0.4238], ["Si", 0.0, 0.3333, 0.4238], ["C", 1.0, 0.5, 0.4105], ["C", 0.1667, 0.8333, 0.4105], ["C", 0.0, 0.0, 0.4105], ["C", 0.1667, 0.3333, 0.4105], ["C", 0.3333, 0.6667, 0.4105], ["C", 0.3333, 0.1667, 0.4105], ["C", 0.5, 0.5, 0.4105], ["C", 0.6667, 0.8333, 0.4105], ["C", 0.5, 1.0, 0.4105], ["C", 0.6667, 0.3333, 0.4105], ["C", 0.8333, 0.6667, 0.4105], ["C", 0.8333, 0.1667, 0.4105], ["Si", 1.0, 0.5, 0.3701], ["Si", 0.1667, 0.8333, 0.3701], ["Si", 0.0, 0.0, 0.3701], ["Si", 0.1667, 0.3333, 0.3701], ["Si", 0.3333, 0.6667, 0.3701], ["Si", 0.3333, 0.1667, 0.3701], ["Si", 0.5, 0.5, 0.3701], ["Si", 0.6667, 0.8333, 0.3701], ["Si", 0.5, 1.0, 0.3701], ["Si", 0.6667, 0.3333, 0.3701], ["Si", 0.8333, 0.6667, 0.3701], ["Si", 0.8333, 0.1667, 0.3701], ["C", 0.1667, 0.6667, 0.3566], ["C", 0.3333, 0.0, 0.3566], ["C", 0.1667, 0.1667, 0.3566], ["C", 0.3333, 0.5, 0.3566], ["C", 0.5, 0.8333, 0.3566], ["C", 0.5, 0.3333, 0.3566], ["C", 0.6667, 0.6667, 0.3566], ["C", 0.8333, 0.0, 0.3566], ["C", 0.6667, 0.1667, 0.3566], ["C", 0.8333, 0.5, 0.3566], ["C", 0.0, 0.8333, 0.3566], ["C", 0.0, 0.3333, 0.3566], ["H", 0.1667, 0.6667, 0.3338], ["H", 0.3333, 0.0, 0.3338], ["H", 0.1667, 0.1667, 0.3338], ["H", 0.3333, 0.5, 0.3338], ["H", 0.5, 0.8333, 0.3338], ["H", 0.5, 0.3333, 0.3338], ["H", 0.6667, 0.6667, 0.3338], ["H", 0.8333, 0.0, 0.3338], ["H", 0.6667, 0.1667, 0.3338], ["H", 0.8333, 0.5, 0.3338], ["H", 0.0, 0.8333, 0.3338], ["H", 0.0, 0.3333, 0.3338], ["Si", 0.0015, 0.4968, 0.9986], ["Si", 0.1649, 0.8351, 0.9986], ["Si", 0.0004, 0.0078, 0.9994], ["Si", 0.1706, 0.3342, 0.0009], ["Si", 0.3352, 0.6734, 0.9991], ["Si", 0.3336, 0.1665, 0.0015], ["Si", 0.4994, 0.5005, 0.9993], ["Si", 0.6616, 0.8375, 0.9991], ["Si", 0.4975, 0.004, 0.0029], ["Si", 0.6622, 0.3334, 0.0004], ["Si", 0.8353, 0.676, 0.9978], ["Si", 0.8274, 0.1708, 0.0011], ["C", 0.1649, 0.6663, 0.012], ["C", 0.3289, 0.9988, 0.0148], ["C", 0.1677, 0.1677, 0.0141], ["C", 0.3347, 0.5048, 0.0126], ["C", 0.4986, 0.8366, 0.0141], ["C", 0.499, 0.3362, 0.0142], ["C", 0.6662, 0.6702, 0.0119], ["C", 0.8303, 0.0024, 0.0124], ["C", 0.6645, 0.1706, 0.0154], ["C", 0.8339, 0.5035, 0.0106], ["C", 0.9992, 0.8386, 0.0124], ["C", 0.0008, 0.3329, 0.0136], ["Si", 0.1663, 0.6664, 0.053], ["Si", 0.332, 0.9994, 0.0543], ["Si", 0.1667, 0.1663, 0.0541], ["Si", 0.3337, 0.5011, 0.0534], ["Si", 0.4997, 0.8335, 0.0541], ["Si", 0.4999, 0.3339, 0.0541], ["Si", 0.6668, 0.6674, 0.0531], ["Si", 0.8326, 0.0001, 0.0534], ["Si", 0.6664, 0.1675, 0.0547], ["Si", 0.8337, 0.5011, 0.0528], ["Si", 0.9999, 0.8344, 0.0531], ["Si", 0.0003, 0.3335, 0.0538], ["C", 0.1667, 0.5, 0.0671], ["C", 0.3333, 0.8333, 0.0671], ["C", 0.1667, 1.0, 0.0671], ["C", 0.3333, 0.3333, 0.0671], ["C", 0.5, 0.6667, 0.0671], ["C", 0.5, 0.1667, 0.0671], ["C", 0.6667, 0.5, 0.0671], ["C", 0.8333, 0.8333, 0.0671], ["C", 0.6667, 1.0, 0.0671], ["C", 0.8333, 0.3333, 0.0671], ["C", 0.0, 0.6667, 0.0671], ["C", 0.0, 0.1667, 0.0671], ["Si", 0.1667, 0.5, 0.1075], ["Si", 0.3333, 0.8333, 0.1075], ["Si", 0.1667, 1.0, 0.1075], ["Si", 0.3333, 0.3333, 0.1075], ["Si", 0.5, 0.6667, 0.1075], ["Si", 0.5, 0.1667, 0.1075], ["Si", 0.6667, 0.5, 0.1075], ["Si", 0.8333, 0.8333, 0.1075], ["Si", 0.6667, 1.0, 0.1075], ["Si", 0.8333, 0.3333, 0.1075], ["Si", 0.0, 0.6667, 0.1075], ["Si", 0.0, 0.1667, 0.1075], ["C", 0.1667, 0.6667, 0.121], ["C", 0.3333, 0.0, 0.121], ["C", 0.1667, 0.1667, 0.121], ["C", 0.3333, 0.5, 0.121], ["C", 0.5, 0.8333, 0.121], ["C", 0.5, 0.3333, 0.121], ["C", 0.6667, 0.6667, 0.121], ["C", 0.8333, 0.0, 0.121], ["C", 0.6667, 0.1667, 0.121], ["C", 0.8333, 0.5, 0.121], ["C", 0.0, 0.8333, 0.121], ["C", 0.0, 0.3333, 0.121], ["Si", 0.1667, 0.6667, 0.1613], ["Si", 0.3333, 0.0, 0.1613], ["Si", 0.1667, 0.1667, 0.1613], ["Si", 0.3333, 0.5, 0.1613], ["Si", 0.5, 0.8333, 0.1613], ["Si", 0.5, 0.3333, 0.1613], ["Si", 0.6667, 0.6667, 0.1613], ["Si", 0.8333, 0.0, 0.1613], ["Si", 0.6667, 0.1667, 0.1613], ["Si", 0.8333, 0.5, 0.1613], ["Si", 0.0, 0.8333, 0.1613], ["Si", 0.0, 0.3333, 0.1613], ["C", 1.0, 0.5, 0.1746], ["C", 0.1667, 0.8333, 0.1746], ["C", 0.0, 0.0, 0.1746], ["C", 0.1667, 0.3333, 0.1746], ["C", 0.3333, 0.6667, 0.1746], ["C", 0.3333, 0.1667, 0.1746], ["C", 0.5, 0.5, 0.1746], ["C", 0.6667, 0.8333, 0.1746], ["C", 0.5, 1.0, 0.1746], ["C", 0.6667, 0.3333, 0.1746], ["C", 0.8333, 0.6667, 0.1746], ["C", 0.8333, 0.1667, 0.1746], ["Si", 1.0, 0.5, 0.215], ["Si", 0.1667, 0.8333, 0.215], ["Si", 0.0, 0.0, 0.215], ["Si", 0.1667, 0.3333, 0.215], ["Si", 0.3333, 0.6667, 0.215], ["Si", 0.3333, 0.1667, 0.215], ["Si", 0.5, 0.5, 0.215], ["Si", 0.6667, 0.8333, 0.215], ["Si", 0.5, 1.0, 0.215], ["Si", 0.6667, 0.3333, 0.215], ["Si", 0.8333, 0.6667, 0.215], ["Si", 0.8333, 0.1667, 0.215], ["C", 0.1667, 0.6667, 0.2285], ["C", 0.3333, 0.0, 0.2285], ["C", 0.1667, 0.1667, 0.2285], ["C", 0.3333, 0.5, 0.2285], ["C", 0.5, 0.8333, 0.2285], ["C", 0.5, 0.3333, 0.2285], ["C", 0.6667, 0.6667, 0.2285], ["C", 0.8333, 0.0, 0.2285], ["C", 0.6667, 0.1667, 0.2285], ["C", 0.8333, 0.5, 0.2285], ["C", 0.0, 0.8333, 0.2285], ["C", 0.0, 0.3333, 0.2285], ["H", 0.1667, 0.6667, 0.2514], ["H", 0.3333, 0.0, 0.2514], ["H", 0.1667, 0.1667, 0.2514], ["H", 0.3333, 0.5, 0.2514], ["H", 0.5, 0.8333, 0.2514], ["H", 0.5, 0.3333, 0.2514], ["H", 0.6667, 0.6667, 0.2514], ["H", 0.8333, 0.0, 0.2514], ["H", 0.6667, 0.1667, 0.2514], ["H", 0.8333, 0.5, 0.2514], ["H", 0.0, 0.8333, 0.2514], ["H", 0.0, 0.3333, 0.2514], ["O", 0.8061, 0.1803, 0.8506], ["Zn", 0.8913, 0.3432, 0.8225], ["Si", 0.8391, 0.6244, 0.6546], ["O", 0.3351, 0.6597, 0.6192], ["Si", 0.161, 0.8397, 0.6556], ["Si", 0.9109, 0.3184, 0.9445], ["O", 0.1543, 0.9814, 0.665], ["O", 0.0848, 0.1793, 0.8193], ["O", 0.0728, 0.4325, 0.8446], ["Si", 0.0884, 0.1834, 0.9449], ["Zn", 0.4678, 0.555, 0.8551], ["O", 0.0193, 0.124, 0.7637], ["O", 0.6413, 0.841, 0.9643], ["O", 0.7717, 0.4595, 0.6649], ["O", 0.713, 0.9304, 0.878], ["O", 0.6065, 0.5034, 0.8542], ["O", 0.7846, 0.6019, 0.7222], ["O", 0.4745, 0.483, 0.6182], ["O", 0.4991, 0.4919, 0.9646], ["Si", 0.8293, 0.6932, 0.9286], ["Si", 0.4934, 0.1609, 0.9537], ["O", 0.5949, 0.9385, 0.8283], ["Zn", 0.9777, 0.725, 0.7299], ["Si", 0.0657, 0.0598, 0.6554], ["O", 0.2742, 0.8957, 0.8958], ["O", 0.4921, 0.5872, 0.7584], ["O", 0.9972, 0.4968, 0.6195], ["O", 0.9784, 0.9152, 0.7322], ["Zn", 0.1554, 0.0774, 0.8448], ["O", 0.3081, 0.2023, 0.8678], ["Zn", 0.4219, 0.157, 0.7457], ["O", 0.8382, 0.4831, 0.8693], ["O", 0.7573, 0.3395, 0.7145], ["O", 0.0767, 0.8961, 0.8223], ["Si", 0.1799, 0.4977, 0.8717], ["O", 0.9595, 0.3031, 0.7889], ["Zn", 0.1628, 0.8071, 0.9267], ["O", 0.0063, 0.0377, 0.9647], ["O", 0.4978, 0.0236, 0.9684], ["O", 0.1821, 0.3212, 0.9663], ["Si", 0.6602, 0.1709, 0.6322], ["O", 0.0079, 0.0171, 0.6217], ["O", 0.6068, 0.8724, 0.7742], ["Zn", 0.482, 0.9336, 0.6957], ["Si", 0.8004, 0.3416, 0.6814], ["O", 0.0946, 0.5473, 0.8946], ["O", 0.6772, 0.5547, 0.9206], ["Si", 0.9277, 0.5072, 0.8984], ["O", 0.226, 0.0539, 0.7627], ["O", 0.6884, 0.8239, 0.729], ["O", 0.2447, 0.3785, 0.7805], ["O", 0.4028, 0.7488, 0.7338], ["O", 0.8112, 0.1899, 0.9669], ["O", 0.5298, 0.1626, 0.7827], ["O", 0.8352, 0.7968, 0.855], ["Zn", 0.8148, 0.8297, 0.6999], ["Zn", 0.1998, 0.9188, 0.7921], ["O", 0.4096, 0.4457, 0.6664], ["Si", 0.7427, 0.4981, 0.8439], ["O", 0.817, 0.8331, 0.7997], ["O", 0.8425, 0.7019, 0.963], ["O", 0.4937, 0.8922, 0.9216], ["Si", 0.3206, 0.3415, 0.638], ["Si", 0.3147, 0.8316, 0.7447], ["O", 0.8293, 0.6467, 0.6204], ["O", 0.9996, 0.0522, 0.8736], ["O", 0.3357, 0.2095, 0.6207], ["Si", 0.6109, 0.3328, 0.7908], ["Zn", 0.0605, 0.4005, 0.644], ["O", 0.4863, 0.1371, 0.9202], ["O", 0.0004, 0.4683, 0.9637], ["Si", 0.6965, 0.4338, 0.7314], ["O", 0.3451, 0.6168, 0.8674], ["Si", 0.2675, 0.2665, 0.8945], ["O", 0.9521, 0.3516, 0.6769], ["Si", 0.5169, 0.5187, 0.9304], ["Si", 0.0782, 0.2549, 0.7899], ["O", 0.9174, 0.0045, 0.6734], ["Si", 0.4166, 0.4826, 0.7865], ["Zn", 0.6193, 0.7868, 0.8119], ["O", 0.8535, 0.8365, 0.9118], ["O", 0.7001, 0.358, 0.8213], ["Zn", 0.3651, 0.3409, 0.7012], ["O", 0.1784, 0.2294, 0.6594], ["O", 0.7236, 0.4239, 0.7655], ["O", 0.1499, 0.7398, 0.7366], ["O", 0.0053, 0.7068, 0.6661], ["O", 0.4591, 0.5936, 0.8129], ["O", 0.9513, 0.6552, 0.9156], ["O", 0.6609, 0.8186, 0.6204], ["Si", 0.8521, 0.9077, 0.8808], ["O", 0.1759, 0.1556, 0.9204], ["O", 0.8019, 0.1571, 0.6205], ["Zn", 0.5639, 0.6386, 0.6486], ["O", 0.636, 0.3096, 0.9655], ["O", 0.2989, 0.8421, 0.6696], ["O", 0.5007, 0.6574, 0.9232], ["O", 0.4117, 0.9872, 0.7275], ["O", 0.4113, 0.3887, 0.9104], ["O", 0.7471, 0.6957, 0.6678], ["Zn", 0.004, 0.2184, 0.8551], ["Si", 0.6658, 0.0265, 0.858], ["O", 0.1727, 0.8368, 0.6208], ["O", 0.1922, 0.3627, 0.6186], ["Zn", 0.7557, 0.9625, 0.6503], ["O", 0.5197, 0.3447, 0.7258], ["O", 0.2054, 0.1891, 0.7186], ["O", 0.8419, 0.3656, 0.9187], ["O", 0.3308, 0.86, 0.7794], ["O", 0.3528, 0.1653, 0.9667], ["O", 0.5752, 0.8681, 0.671], ["O", 0.9903, 0.2407, 0.929], ["Si", 0.1141, 0.0759, 0.7423], ["O", 0.3555, 0.6959, 0.9643], ["Zn", 0.829, 0.9279, 0.7627], ["Si", 0.9001, 0.7927, 0.8239], ["Si", 0.5438, 0.7522, 0.7483], ["O", 0.177, 0.3482, 0.8838], ["O", 0.6568, 0.3059, 0.6176], ["Zn", 0.4245, 0.8164, 0.6431], ["Zn", 0.5317, 0.9906, 0.7941], ["Si", 0.4982, 0.7793, 0.9432], ["O", 0.8569, 0.6244, 0.8218], ["Si", 0.4434, 0.9873, 0.9022], ["O", 0.6691, 0.1837, 0.6665], ["O", 0.5192, 0.0194, 0.62], ["O", 0.4887, 0.3808, 0.7922], ["O", 0.5411, 0.0429, 0.8738], ["O", 0.1608, 0.8345, 0.9648]]}, "structure_after_r2scan": {"lattice_angstrom": [[9.228, 5.328, 0.0], [-9.228, 5.328, 0.0], [0.0, 0.0, 46.835]], "sites_fractional": [["Si", 0.9998, 0.5001, 0.5856], ["Si", 0.1666, 0.8307, 0.5859], ["Si", 0.0023, 0.0014, 0.5867], ["Si", 0.1702, 0.3374, 0.5835], ["Si", 0.3313, 0.6632, 0.585], ["Si", 0.3349, 0.1734, 0.5861], ["Si", 0.4964, 0.4981, 0.5844], ["Si", 0.6657, 0.8299, 0.5858], ["Si", 0.5017, 0.0004, 0.5835], ["Si", 0.666, 0.3311, 0.5831], ["Si", 0.832, 0.6608, 0.5859], ["Si", 0.8325, 0.1652, 0.5839], ["C", 0.1663, 0.6667, 0.5715], ["C", 0.3334, 0.0024, 0.5734], ["C", 0.1666, 0.1669, 0.572], ["C", 0.3338, 0.5006, 0.5701], ["C", 0.5, 0.8328, 0.572], ["C", 0.5007, 0.3338, 0.5712], ["C", 0.6665, 0.6643, 0.5725], ["C", 0.8342, 0.9983, 0.5728], ["C", 0.667, 0.165, 0.57], ["C", 0.8328, 0.498, 0.5713], ["C", 0.9993, 0.8323, 0.5734], ["C", 0.0002, 0.3322, 0.572], ["Si", 0.1664, 0.6666, 0.5316], ["Si", 0.3331, 0.0006, 0.5319], ["Si", 0.1665, 0.1664, 0.5315], ["Si", 0.3334, 0.5003, 0.5307], ["Si", 0.4999, 0.833, 0.5315], ["Si", 0.4999, 0.3335, 0.5312], ["Si", 0.6665, 0.6659, 0.5318], ["Si", 0.8337, 0.9995, 0.5318], ["Si", 0.6667, 0.1662, 0.5305], ["Si", 0.8333, 0.4999, 0.5313], ["Si", 0.9996, 0.8329, 0.5322], ["Si", 0.0001, 0.3332, 0.5314], ["C", 0.1667, 0.5, 0.518], ["C", 0.3333, 0.8333, 0.518], ["C", 0.1667, 1.0, 0.518], ["C", 0.3333, 0.3333, 0.518], ["C", 0.5, 0.6667, 0.518], ["C", 0.5, 0.1667, 0.518], ["C", 0.6667, 0.5, 0.518], ["C", 0.8333, 0.8333, 0.518], ["C", 0.6667, 1.0, 0.518], ["C", 0.8333, 0.3333, 0.518], ["C", 0.0, 0.6667, 0.518], ["C", 0.0, 0.1667, 0.518], ["Si", 0.1667, 0.5, 0.4776], ["Si", 0.3333, 0.8333, 0.4776], ["Si", 0.1667, 1.0, 0.4776], ["Si", 0.3333, 0.3333, 0.4776], ["Si", 0.5, 0.6667, 0.4776], ["Si", 0.5, 0.1667, 0.4776], ["Si", 0.6667, 0.5, 0.4776], ["Si", 0.8333, 0.8333, 0.4776], ["Si", 0.6667, 1.0, 0.4776], ["Si", 0.8333, 0.3333, 0.4776], ["Si", 0.0, 0.6667, 0.4776], ["Si", 0.0, 0.1667, 0.4776], ["C", 0.1667, 0.6667, 0.4641], ["C", 0.3333, 0.0, 0.4641], ["C", 0.1667, 0.1667, 0.4641], ["C", 0.3333, 0.5, 0.4641], ["C", 0.5, 0.8333, 0.4641], ["C", 0.5, 0.3333, 0.4641], ["C", 0.6667, 0.6667, 0.4641], ["C", 0.8333, 0.0, 0.4641], ["C", 0.6667, 0.1667, 0.4641], ["C", 0.8333, 0.5, 0.4641], ["C", 0.0, 0.8333, 0.4641], ["C", 0.0, 0.3333, 0.4641], ["Si", 0.1667, 0.6667, 0.4238], ["Si", 0.3333, 0.0, 0.4238], ["Si", 0.1667, 0.1667, 0.4238], ["Si", 0.3333, 0.5, 0.4238], ["Si", 0.5, 0.8333, 0.4238], ["Si", 0.5, 0.3333, 0.4238], ["Si", 0.6667, 0.6667, 0.4238], ["Si", 0.8333, 0.0, 0.4238], ["Si", 0.6667, 0.1667, 0.4238], ["Si", 0.8333, 0.5, 0.4238], ["Si", 0.0, 0.8333, 0.4238], ["Si", 0.0, 0.3333, 0.4238], ["C", 1.0, 0.5, 0.4105], ["C", 0.1667, 0.8333, 0.4105], ["C", 0.0, 0.0, 0.4105], ["C", 0.1667, 0.3333, 0.4105], ["C", 0.3333, 0.6667, 0.4105], ["C", 0.3333, 0.1667, 0.4105], ["C", 0.5, 0.5, 0.4105], ["C", 0.6667, 0.8333, 0.4105], ["C", 0.5, 1.0, 0.4105], ["C", 0.6667, 0.3333, 0.4105], ["C", 0.8333, 0.6667, 0.4105], ["C", 0.8333, 0.1667, 0.4105], ["Si", 1.0, 0.5, 0.3701], ["Si", 0.1667, 0.8333, 0.3701], ["Si", 0.0, 0.0, 0.3701], ["Si", 0.1667, 0.3333, 0.3701], ["Si", 0.3333, 0.6667, 0.3701], ["Si", 0.3333, 0.1667, 0.3701], ["Si", 0.5, 0.5, 0.3701], ["Si", 0.6667, 0.8333, 0.3701], ["Si", 0.5, 1.0, 0.3701], ["Si", 0.6667, 0.3333, 0.3701], ["Si", 0.8333, 0.6667, 0.3701], ["Si", 0.8333, 0.1667, 0.3701], ["C", 0.1667, 0.6667, 0.3566], ["C", 0.3333, 0.0, 0.3566], ["C", 0.1667, 0.1667, 0.3566], ["C", 0.3333, 0.5, 0.3566], ["C", 0.5, 0.8333, 0.3566], ["C", 0.5, 0.3333, 0.3566], ["C", 0.6667, 0.6667, 0.3566], ["C", 0.8333, 0.0, 0.3566], ["C", 0.6667, 0.1667, 0.3566], ["C", 0.8333, 0.5, 0.3566], ["C", 0.0, 0.8333, 0.3566], ["C", 0.0, 0.3333, 0.3566], ["H", 0.1667, 0.6667, 0.3338], ["H", 0.3333, 0.0, 0.3338], ["H", 0.1667, 0.1667, 0.3338], ["H", 0.3333, 0.5, 0.3338], ["H", 0.5, 0.8333, 0.3338], ["H", 0.5, 0.3333, 0.3338], ["H", 0.6667, 0.6667, 0.3338], ["H", 0.8333, 0.0, 0.3338], ["H", 0.6667, 0.1667, 0.3338], ["H", 0.8333, 0.5, 0.3338], ["H", 0.0, 0.8333, 0.3338], ["H", 0.0, 0.3333, 0.3338], ["Si", 0.002, 0.4947, 0.9987], ["Si", 0.1653, 0.8333, 0.9987], ["Si", 0.0007, 0.0055, 0.9997], ["Si", 0.1709, 0.3321, 0.001], ["Si", 0.3361, 0.6714, 0.9993], ["Si", 0.3346, 0.165, 0.0015], ["Si", 0.5002, 0.4986, 0.9995], ["Si", 0.6629, 0.8355, 0.9996], ["Si", 0.4982, 0.0019, 0.0029], ["Si", 0.6628, 0.3314, 0.0004], ["Si", 0.8358, 0.6725, 0.9983], ["Si", 0.8283, 0.1687, 0.0014], ["C", 0.1656, 0.6648, 0.0119], ["C", 0.3295, 0.9972, 0.0147], ["C", 0.1685, 0.166, 0.0142], ["C", 0.3352, 0.5029, 0.0126], ["C", 0.4994, 0.835, 0.0142], ["C", 0.4996, 0.3347, 0.0142], ["C", 0.667, 0.6683, 0.012], ["C", 0.8311, 0.0008, 0.0126], ["C", 0.6652, 0.1686, 0.0154], ["C", 0.8346, 0.5014, 0.0108], ["C", 0.9996, 0.8366, 0.0125], ["C", 0.0016, 0.3313, 0.0137], ["Si", 0.1665, 0.6661, 0.053], ["Si", 0.3319, 0.999, 0.0542], ["Si", 0.167, 0.166, 0.0541], ["Si", 0.3337, 0.5007, 0.0534], ["Si", 0.4997, 0.8334, 0.0541], ["Si", 0.4999, 0.3336, 0.054], ["Si", 0.6669, 0.667, 0.0531], ["Si", 0.8326, 0.9997, 0.0534], ["Si", 0.6664, 0.1672, 0.0546], ["Si", 0.8336, 0.5003, 0.0528], ["Si", 0.0, 0.8342, 0.0531], ["Si", 0.0005, 0.3331, 0.0538], ["C", 0.1667, 0.5, 0.0671], ["C", 0.3333, 0.8333, 0.0671], ["C", 0.1667, 1.0, 0.0671], ["C", 0.3333, 0.3333, 0.0671], ["C", 0.5, 0.6667, 0.0671], ["C", 0.5, 0.1667, 0.0671], ["C", 0.6667, 0.5, 0.0671], ["C", 0.8333, 0.8333, 0.0671], ["C", 0.6667, 1.0, 0.0671], ["C", 0.8333, 0.3333, 0.0671], ["C", 0.0, 0.6667, 0.0671], ["C", 0.0, 0.1667, 0.0671], ["Si", 0.1667, 0.5, 0.1075], ["Si", 0.3333, 0.8333, 0.1075], ["Si", 0.1667, 1.0, 0.1075], ["Si", 0.3333, 0.3333, 0.1075], ["Si", 0.5, 0.6667, 0.1075], ["Si", 0.5, 0.1667, 0.1075], ["Si", 0.6667, 0.5, 0.1075], ["Si", 0.8333, 0.8333, 0.1075], ["Si", 0.6667, 1.0, 0.1075], ["Si", 0.8333, 0.3333, 0.1075], ["Si", 0.0, 0.6667, 0.1075], ["Si", 0.0, 0.1667, 0.1075], ["C", 0.1667, 0.6667, 0.121], ["C", 0.3333, 0.0, 0.121], ["C", 0.1667, 0.1667, 0.121], ["C", 0.3333, 0.5, 0.121], ["C", 0.5, 0.8333, 0.121], ["C", 0.5, 0.3333, 0.121], ["C", 0.6667, 0.6667, 0.121], ["C", 0.8333, 0.0, 0.121], ["C", 0.6667, 0.1667, 0.121], ["C", 0.8333, 0.5, 0.121], ["C", 0.0, 0.8333, 0.121], ["C", 0.0, 0.3333, 0.121], ["Si", 0.1667, 0.6667, 0.1613], ["Si", 0.3333, 0.0, 0.1613], ["Si", 0.1667, 0.1667, 0.1613], ["Si", 0.3333, 0.5, 0.1613], ["Si", 0.5, 0.8333, 0.1613], ["Si", 0.5, 0.3333, 0.1613], ["Si", 0.6667, 0.6667, 0.1613], ["Si", 0.8333, 0.0, 0.1613], ["Si", 0.6667, 0.1667, 0.1613], ["Si", 0.8333, 0.5, 0.1613], ["Si", 0.0, 0.8333, 0.1613], ["Si", 0.0, 0.3333, 0.1613], ["C", 1.0, 0.5, 0.1746], ["C", 0.1667, 0.8333, 0.1746], ["C", 0.0, 0.0, 0.1746], ["C", 0.1667, 0.3333, 0.1746], ["C", 0.3333, 0.6667, 0.1746], ["C", 0.3333, 0.1667, 0.1746], ["C", 0.5, 0.5, 0.1746], ["C", 0.6667, 0.8333, 0.1746], ["C", 0.5, 1.0, 0.1746], ["C", 0.6667, 0.3333, 0.1746], ["C", 0.8333, 0.6667, 0.1746], ["C", 0.8333, 0.1667, 0.1746], ["Si", 1.0, 0.5, 0.215], ["Si", 0.1667, 0.8333, 0.215], ["Si", 0.0, 0.0, 0.215], ["Si", 0.1667, 0.3333, 0.215], ["Si", 0.3333, 0.6667, 0.215], ["Si", 0.3333, 0.1667, 0.215], ["Si", 0.5, 0.5, 0.215], ["Si", 0.6667, 0.8333, 0.215], ["Si", 0.5, 1.0, 0.215], ["Si", 0.6667, 0.3333, 0.215], ["Si", 0.8333, 0.6667, 0.215], ["Si", 0.8333, 0.1667, 0.215], ["C", 0.1667, 0.6667, 0.2285], ["C", 0.3333, 0.0, 0.2285], ["C", 0.1667, 0.1667, 0.2285], ["C", 0.3333, 0.5, 0.2285], ["C", 0.5, 0.8333, 0.2285], ["C", 0.5, 0.3333, 0.2285], ["C", 0.6667, 0.6667, 0.2285], ["C", 0.8333, 0.0, 0.2285], ["C", 0.6667, 0.1667, 0.2285], ["C", 0.8333, 0.5, 0.2285], ["C", 0.0, 0.8333, 0.2285], ["C", 0.0, 0.3333, 0.2285], ["H", 0.1667, 0.6667, 0.2514], ["H", 0.3333, 0.0, 0.2514], ["H", 0.1667, 0.1667, 0.2514], ["H", 0.3333, 0.5, 0.2514], ["H", 0.5, 0.8333, 0.2514], ["H", 0.5, 0.3333, 0.2514], ["H", 0.6667, 0.6667, 0.2514], ["H", 0.8333, 0.0, 0.2514], ["H", 0.6667, 0.1667, 0.2514], ["H", 0.8333, 0.5, 0.2514], ["H", 0.0, 0.8333, 0.2514], ["H", 0.0, 0.3333, 0.2514], ["O", 0.8108, 0.1618, 0.8497], ["Zn", 0.8961, 0.3237, 0.8213], ["Si", 0.8379, 0.6144, 0.6543], ["O", 0.3308, 0.6539, 0.6192], ["Si", 0.1613, 0.8306, 0.6551], ["Si", 0.9139, 0.3139, 0.9448], ["O", 0.1591, 0.9746, 0.6646], ["O", 0.0957, 0.1644, 0.8195], ["O", 0.0749, 0.4181, 0.8438], ["Si", 0.0902, 0.179, 0.9453], ["Zn", 0.4629, 0.5243, 0.8552], ["O", 0.0263, 0.0977, 0.7641], ["O", 0.6436, 0.8382, 0.9647], ["O", 0.7742, 0.451, 0.6655], ["O", 0.7194, 0.9161, 0.8784], ["O", 0.6092, 0.4842, 0.8529], ["O", 0.786, 0.5837, 0.7228], ["O", 0.4714, 0.4802, 0.6193], ["O", 0.501, 0.4892, 0.9648], ["Si", 0.8335, 0.6833, 0.9292], ["Si", 0.4956, 0.1579, 0.9537], ["O", 0.5962, 0.9165, 0.8294], ["Zn", 0.9806, 0.6924, 0.7312], ["Si", 0.0662, 0.05, 0.6554], ["O", 0.28, 0.8913, 0.8956], ["O", 0.5037, 0.5649, 0.7587], ["O", 0.9955, 0.4962, 0.6195], ["O", 0.9855, 0.886, 0.7332], ["Zn", 0.163, 0.0624, 0.846], ["O", 0.3139, 0.1972, 0.8685], ["Zn", 0.4246, 0.1303, 0.7449], ["O", 0.8434, 0.4713, 0.8691], ["O", 0.7643, 0.3255, 0.7144], ["O", 0.0824, 0.8794, 0.8239], ["Si", 0.1813, 0.4846, 0.871], ["O", 0.9652, 0.2788, 0.7883], ["Zn", 0.171, 0.8087, 0.9271], ["O", 0.007, 0.0341, 0.965], ["O", 0.4981, 0.0204, 0.9684], ["O", 0.1835, 0.3177, 0.9664], ["Si", 0.6679, 0.1696, 0.6317], ["O", 0.0071, 0.0101, 0.622], ["O", 0.6093, 0.8472, 0.7754], ["Zn", 0.4567, 0.8739, 0.6967], ["Si", 0.8072, 0.333, 0.681], ["O", 0.0986, 0.5376, 0.8937], ["O", 0.6795, 0.5482, 0.9207], ["Si", 0.9327, 0.4993, 0.8984], ["O", 0.2312, 0.026, 0.7641], ["O", 0.6957, 0.8073, 0.73], ["O", 0.2511, 0.3548, 0.7792], ["O", 0.405, 0.7208, 0.7355], ["O", 0.8135, 0.1861, 0.967], ["O", 0.5393, 0.1416, 0.7822], ["O", 0.8438, 0.7772, 0.8573], ["Zn", 0.8252, 0.8053, 0.702], ["Zn", 0.2024, 0.8911, 0.7938], ["O", 0.4093, 0.4289, 0.6675], ["Si", 0.7473, 0.4808, 0.8434], ["O", 0.8211, 0.8201, 0.8022], ["O", 0.8438, 0.6924, 0.9634], ["O", 0.4983, 0.8885, 0.922], ["Si", 0.3193, 0.3333, 0.6382], ["Si", 0.316, 0.8024, 0.7474], ["O", 0.8277, 0.6416, 0.6205], ["O", 0.005, 0.0376, 0.8736], ["O", 0.3348, 0.2037, 0.6207], ["Si", 0.6165, 0.3113, 0.7905], ["Zn", 0.0617, 0.3989, 0.6427], ["O", 0.4899, 0.1327, 0.9201], ["O", 0.0021, 0.4643, 0.9637], ["Si", 0.6979, 0.4136, 0.7312], ["O", 0.3481, 0.5986, 0.8664], ["Si", 0.2701, 0.2593, 0.8952], ["O", 0.9629, 0.352, 0.6767], ["Si", 0.5203, 0.5154, 0.9307], ["Si", 0.0855, 0.2327, 0.7894], ["O", 0.92, 0.9884, 0.6748], ["Si", 0.4219, 0.4584, 0.7862], ["Zn", 0.617, 0.7614, 0.8134], ["O", 0.8609, 0.8298, 0.9132], ["O", 0.7087, 0.3414, 0.8208], ["Zn", 0.363, 0.3136, 0.7006], ["O", 0.1775, 0.2196, 0.66], ["O", 0.7274, 0.4047, 0.7653], ["O", 0.1496, 0.7067, 0.7405], ["O", 0.0044, 0.7003, 0.6661], ["O", 0.4589, 0.5671, 0.8129], ["O", 0.9555, 0.6469, 0.9154], ["O", 0.658, 0.8184, 0.6204], ["Si", 0.8584, 0.8938, 0.8817], ["O", 0.1786, 0.1499, 0.9211], ["O", 0.8095, 0.1619, 0.6196], ["Zn", 0.5512, 0.6287, 0.6523], ["O", 0.6375, 0.3062, 0.9654], ["O", 0.2967, 0.8268, 0.669], ["O", 0.5057, 0.6548, 0.9234], ["O", 0.4087, 0.9535, 0.7288], ["O", 0.4129, 0.3861, 0.9106], ["O", 0.7446, 0.683, 0.6684], ["Zn", 0.0093, 0.203, 0.8546], ["Si", 0.6707, 0.0103, 0.8584], ["O", 0.1735, 0.8309, 0.6206], ["O", 0.1901, 0.3547, 0.6191], ["Zn", 0.7512, 0.9255, 0.6536], ["O", 0.5214, 0.3207, 0.7257], ["O", 0.2149, 0.1576, 0.7194], ["O", 0.8447, 0.3591, 0.9187], ["O", 0.3367, 0.8351, 0.7818], ["O", 0.3551, 0.1629, 0.9665], ["O", 0.5577, 0.8175, 0.6714], ["O", 0.9926, 0.2357, 0.9291], ["Si", 0.1202, 0.0465, 0.7432], ["O", 0.3578, 0.6926, 0.9644], ["Zn", 0.8333, 0.9084, 0.7644], ["Si", 0.9056, 0.7771, 0.8257], ["Si", 0.5509, 0.7294, 0.7491], ["O", 0.1754, 0.335, 0.8838], ["O", 0.6564, 0.3019, 0.6179], ["Zn", 0.4316, 0.8201, 0.6406], ["Zn", 0.5386, 0.9708, 0.795], ["Si", 0.5014, 0.7749, 0.9437], ["O", 0.8613, 0.6092, 0.8217], ["Si", 0.4496, 0.9831, 0.9024], ["O", 0.6793, 0.1763, 0.6659], ["O", 0.5244, 0.0172, 0.6201], ["O", 0.4916, 0.3549, 0.7923], ["O", 0.5504, 0.0344, 0.8742], ["O", 0.1587, 0.8307, 0.9648]]}, "definitions": "The barrier for holes is the channel's valence edge less the insulator's, and that for electrons is the insulator's conduction edge less the channel's. By our own rule, the glass's valence edge passes over one filled level for every 20 anions, which in oxides usually puts it 0.2 to 0.7 eV under the highest, and with nitrogen can put it further. Its conduction edge passes over up to as many empty levels that are spread over fewer than ten atoms.", "run_times": ["r²SCAN and HSE06 on the channel's crystal (8 atoms): 8 s on 16 vCPUs (Intel Xeon).", "melt, quench and vibrations of the glass with PET-MAD, 6 runs (122 atoms): 2,697 to 2,878 s each on 4 vCPUs (AMD EPYC).", "r²SCAN relaxation of the glass in the DFT code, 6 runs (122 atoms): 126 to 571 s each on 16 vCPUs (AMD EPYC).", "levels of the glass in the DFT code, once with HSE06 and twice with dielectric-dependent PBE0, 6 runs (122 atoms): 327 to 567 s each on 16 vCPUs (AMD EPYC, Intel Xeon).", "melt and quench of the insulator on the channel with PET-MAD, 10 runs (297 atoms): 1,307 to 3,585 s each on 16 vCPUs (AMD EPYC).", "r²SCAN relaxation of the stack in the DFT code, 10 runs (393 atoms): 208 to 593 s each on 16 vCPUs (Intel Xeon)."]}